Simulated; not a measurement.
{"material": "amorphous Mo₄₀Al₂₃Y₂₀Zr₁₇", "nominal_atomic_percent": {"Al": 23.0, "Mo": 40.0, "Y": 20.0, "Zr": 17.0}, "how_its_cells_were_made": "The learned potential PET-MAD-S 1.6 cooled 6 melts of about 100 atoms (starting temperature 2300 to 2700 K) at 26 to 30 K/ps, with its pressure corrected to DFT's, to 45% of their starting temperature, and then to 300 K in a few ps. VASP, in r²SCAN at one k-point, without spin, then relaxed each glass's atoms and volume at 0 K. So fast a quench leaves more disorder than a real glass has, and the composition may really crystallise or unmix.", "cells": 6, "density": {"method": "The volume that VASP's r²SCAN gave after the learned potential's quench.", "known_error": "Against 31 measured amorphous metals it was 3% high on average, and its root-mean-square error in a change was 9%.", "g_per_cm3": 6.4}, "resistivity": {"method": "Calculated by the Kubo–Greenwood formula, in r²SCAN without spin, by our plane-wave PAW DFT code, at 500 eV on a shifted 3×3×3 mesh. The formula's delta function is broadened to a half-width of 0.1 eV at 1/e of its height. The cells' conductivities are averaged over the axes and then over the cells. The structure is VASP's relaxed one, with no thermal motion, so the temperature enters only by the Fermi function. Spin–orbit coupling, localisation beyond the cell, and a real sample's impurities, voids and surfaces are left out.", "known_error": "It narrowly missed our bar on 93 measured amorphous metals with under 40% of Mn, Fe and Co. It was about 10% low on average, and the root-mean-square error of the logarithm was 26% (32% among films), against 53% for one constant. By a split made afterwards, the 71 that are based on transition metals give 21% against 28%, with 83% of clearly different pairs in the right order, where our bar is 85%. All ten that measure over 300 µΩ cm came out at 0.4 to 0.7 of that. Only one of the 93 held nitrogen, and none was a boride or phosphide of an early transition metal.", "numerical_tests": "In tests on other cells, a 4×4×4 mesh moved seven resistivities by −2 to +7%. In PBEsol, 200 atoms moved three glasses' by about 1%, and raised a better conductor's by 19%. Our own sum on VASP's matrix elements agreed within 3% in three cells, in r²SCAN and PBEsol.", "cautions": ["Some of these results are doubtful; see the notes after them."], "at_300_k_microohm_cm": 180.0, "its_standard_error_over_the_cells": 5.0, "by_cell_microohm_cm": {"1": 187.0, "2": 174.0, "3": 199.0, "4": 181.0, "5": 170.0, "6": 171.0}, "at_other_broadenings_microohm_cm": {"0.05 eV": 184.0, "0.2 eV": 175.0, "0.4 eV": 169.0}, "notes_on_the_results": {"cautions": ["In cells 1, 3 and 6, the program found no broadening at which the conductivity is level at 300 K.", "Among the checked alloys that were calculated at 100 to 200 µΩ cm, one constant did as well as this method (22%), so a small difference from another such alloy may not be real."]}}, "thermal_conductivity": {"method": "The electrons' part is from the same Kubo–Greenwood sums, in r²SCAN without spin, by our plane-wave PAW DFT code. The vibrations' part is by the harmonic theory of Allen and Feldman, in r²SCAN without spin, by our plane-wave PAW DFT code. That relaxed the atoms of cells 1 and 2 again, and found the force constants by perturbation theory, at 500 eV and Γ with the levels smeared by 0.2 eV. They were interpolated to 4×4×4 wavevectors, and the theory's delta function was given a standard deviation of 0.5 to 0.52 meV. The structure is frozen at every temperature. Anharmonicity and the long free paths of sound waves are left out.", "known_error": "It failed our check on 17 totals from laboratories, with a root-mean-square error of the logarithm of 44%, against 42% for a guess from one resistivity for all. Without one paper's three Fe–Sn films, whose values are indirect, those are 27 and 39%. By a split made afterwards, the seven non-magnetic ones, all bulk glasses of Zr or Pd, give 9 and 15%, but are too few to judge by. The electrons' part has the resistivity's error. In five non-magnetic glasses the vibrations' part was 0.4 to 0.8 of what the measured total leaves after the Wiedemann–Franz law. Only room temperature was compared.", "total_at_300_k_w_per_m_k": 4.64, "electrons_part_at_300_k_w_per_m_k": 4.14, "their_lorenz_number_v2_per_k2": 2.48e-08, "vibrations_part_at_300_k_w_per_m_k": 0.5, "total_by_temperature_w_per_m_k": {"100 K": 1.76, "150 K": 2.51, "200 K": 3.22, "250 K": 3.93, "300 K": 4.64, "400 K": 6.05, "500 K": 7.46, "600 K": 8.88}}, "thermopower": {"method": "The same Kubo–Greenwood sums, in r²SCAN without spin, by our plane-wave PAW DFT code.", "known_error": "It isn't converged in the mesh or the broadening, and halving or doubling that flipped its sign in about a third of 270 alloys. In three papers' nine glasses, eight of them based on Ca or Ga, its sign was right, and its root-mean-square error was 4 µV/K, against 6 for guessing zero. It didn't follow their changes with composition.", "at_300_k_microvolt_per_k": 2.6, "its_standard_error_over_the_cells": 0.8, "at_other_broadenings_microvolt_per_k": {"0.05 eV": 1.8, "0.2 eV": 1.9}}, "density_of_states": {"method": "Our sums over the same levels, in r²SCAN without spin, by our plane-wave PAW DFT code, each broadened by exp(−x²/s²) with s = 0.15 eV, and counting both spins.", "known_error": "It wasn't checked against measurements. A measured Sommerfeld coefficient is larger than the bare one, by the electrons' coupling to vibrations and spins.", "at_the_fermi_level_per_ev_and_atom": 0.79, "bare_sommerfeld_coefficient_mj_per_k2_and_mole_of_atoms": 1.9, "by_depth_below_the_fermi_level_per_ev_and_atom": {"0.5 eV": 0.93, "1 eV": 1.02, "1.5 eV": 1.09, "2 eV": 1.06, "2.5 eV": 0.98, "3 eV": 0.9, "3.5 eV": 0.78, "4 eV": 0.5, "4.5 eV": 0.19, "5 eV": 0.13, "5.5 eV": 0.21, "6 eV": 0.14, "6.5 eV": 0.14, "7 eV": 0.12, "7.5 eV": 0.09, "8 eV": 0.06}}, "thermodynamics": {"method": "Our harmonic sums over the modes of cells 1 and 2, in r²SCAN without spin, by our plane-wave PAW DFT code, at constant volume and with no part for electrons or spins.", "known_error": "They weren't checked against measurements. They leave out anharmonicity, expansion, the glass transition and the configurational entropy.", "heat_capacity_j_per_g_k": {"100 K": 0.203, "150 K": 0.254, "200 K": 0.279, "250 K": 0.292, "300 K": 0.3, "400 K": 0.309, "500 K": 0.313, "600 K": 0.315}, "vibrational_entropy_at_300_k_j_per_k_and_mole_of_atoms": 34.4, "zero_point_energy_mev_per_atom": 31.3}, "run_times": ["r²SCAN ground state and Kubo–Greenwood sums in our DFT code, 6 runs (98 to 102 atoms): 236 to 320 s each on 16 vCPUs (AMD EPYC).", "r²SCAN relaxation, perturbation theory and Allen–Feldman sums in our DFT code, 2 runs (98 to 102 atoms): 766 to 2,869 s each on 16 vCPUs (AMD EPYC)."]}